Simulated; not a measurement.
{"formula": "Y2Mo4Ga3C3", "space_group": "C2/c", "property": "relaxed structure and formation energy", "method": {"name": "r²SCAN", "program": "dft", "known_error": "On alloys and other crystals with few anions or none in our tests, it missed measured formation enthalpies by 0.05 eV per atom and volumes by 1.5% on average. Its competing phases and elements may have used any of our builds. Put on one zero, their energies agreed within 0.13 meV per atom in nine of ten, but about one magnetic run in fifty ended in another state."}, "notes": ["A learned potential took the relaxation's first steps, and DFT finished it. No distortion of lower symmetry was looked for, except any that an order of spins or orbitals brings, so the crystal may be unstable against one.", "The hull is built from a list of measured and predicted phases of these elements, in the same method. Most of those were relaxed by a learned potential and then loosely by DFT, which in a few left the potential's cell as it was.", "In our tests the cohesive energies of 22 transition metals missed by 0.4 eV per atom on average, and a compound carries its elements' errors in proportion.", "The states at the Fermi level are averaged over about 0.1 eV.", "A label such as Mo1 counts that element's sites, in the structure's order.", "Our list of phases has no other structure of this formula, so none was compared."], "structure": {"cell": {"a": 9.527, "b": 5.516, "c": 13.956, "beta": 103.99}, "sites": [["Y", "8f", 0.0379, 0.0804, 0.8811], ["Mo", "8f", 0.111, 0.4044, 0.0769], ["Mo", "8f", 0.2285, 0.4241, 0.4231], ["Ga", "4e", 0, 0.426, 0.25], ["Ga", "8f", 0.2454, 0.1568, 0.2517], ["C", "4c", 0.25, 0.25, 0], ["C", "8f", 0.0869, 0.2602, 0.4999]], "relaxed_in": "r²SCAN", "before_relaxation": {"source": "a calculated one from the Open Quantum Materials Database", "space_group": "C2/c", "cell": {"a": 9.562, "b": 5.538, "c": 14.01, "beta": 103.94}, "sites": [["Y", "8f", 0.0387, 0.0808, 0.8816], ["Mo", "8f", 0.1109, 0.4047, 0.0771], ["Mo", "8f", 0.2285, 0.4238, 0.4229], ["Ga", "4e", 0, 0.4289, 0.25], ["Ga", "8f", 0.2436, 0.1556, 0.2515], ["C", "4c", 0.25, 0.25, 0], ["C", "8f", 0.0868, 0.2596, 0.4999]]}}, "values": {"formation_energy_eV_per_atom": -0.442, "energy_above_hull_meV_per_atom": 0, "cohesive_energy_eV_per_atom": 5.62, "band_gap_eV": 0.0, "states_at_fermi_level_per_eV_per_atom": 0.42, "unenhanced_sommerfeld_coefficient_mJ_per_K2_per_mol_of_atoms": 0.98, "density_g_per_cm3": 7.53, "volume_Å3_per_atom": 14.83, "magnetic_order": "none", "dimensions_of_bonding": 3, "is_polar": false, "nearest_neighbours_Å": {"Mo–C": 2.08, "Y–C": 2.47, "Ga–Ga": 2.74}, "neighbours": {"Y": "3 C at 2.47 Å, 8 Mo at 3.14 to 3.30 Å, 6 Ga at 3.16 to 3.41 Å and 2 Y at 3.55 and 3.67 Å", "Mo1 and Mo2": "3 C at 2.08 to 2.12 Å, 5 Mo at 2.81 to 3.25 Å, 3 Ga at 2.82 to 2.86 Å and 4 Y at 3.14 to 3.30 Å", "Ga1 and Ga2": "4 Ga at 2.74 to 2.76 Å, 4 Mo at 2.82 to 2.86 Å and 4 Y at 3.16 to 3.41 Å", "C1": "4 Mo at 2.08 Å and 2 Y at 2.47 Å [CMo₄Y₂ octahedron, angles 85 to 95°]", "C2": "4 Mo (2 at 2.09 and 2 at 2.12 Å) and 2 Y at 2.47 Å [CMo₄Y₂ octahedron, angles 83 to 101°]"}, "lowest_mixture_of_other_formulas": [{"formula": "YGa2", "space_group": "P6/mmm", "share_of_atoms": 0.375, "formation_energy_eV_per_atom": -0.773, "structure_is_from": "the Materials Project"}, {"formula": "YMo4C4", "space_group": "I4/m", "share_of_atoms": 0.375, "formation_energy_eV_per_atom": -0.268, "structure_is_from": "our own calculations"}, {"formula": "Mo2C", "space_group": "Pbcn", "share_of_atoms": 0.25, "formation_energy_eV_per_atom": -0.132, "structure_is_from": "the Materials Project"}], "energy_above_that_mixture_meV_per_atom": -18}, "notes_on_the_results": {"notes": ["Through its 3 C, Y shares edges with 1 Y and 2 Mo, and corners with 1 Y (Y–C–Y 180°) and 8 Mo. Through its 3 C, each Mo shares edges with 1 Y and 2 Mo, and corners with 4 Y and 5 Mo (Mo–C–Mo 95 to 180°). That count leaves out Ga.", "The formation energy is relative to hcp Y (ferromagnetic in r²SCAN, unlike the real metal; the moments lower that metal by about 40 meV per Y atom), bcc Mo, α-Ga and graphite.", "The relaxed crystal is itself among the listed phases, one from OQMD.", "No lower state came from starting with parallel or opposed spins."]}, "run_times": {"relaxation_and_ground_state": ["The learned potential PET-MAD, first guess at the structure, which DFT may not use (24 atoms): 11 s on 4 vCPUs (Intel Xeon).", "r²SCAN single point, 14 runs: from 8 s (24 atoms, 30 k-points, spin-polarised) to 63 s (48 atoms, 48 k-points, spin-polarised, light settings) on 16 vCPUs, summing to 7.5 min.", "r²SCAN relaxation (24 atoms, 120 k-points, 5 steps): 34 s on 16 vCPUs (Intel Xeon).", "r²SCAN single point with band energies (24 atoms, 144 k-points, bands at 164 k-points): 28 s on 16 vCPUs (AMD EPYC).", "Together these used 2.3 vCPU-hours."]}}